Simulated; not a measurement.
{"formula": "RuSi", "space_group": "Pm-3m", "property": "Raman spectrum", "method": {"name": "harmonic modes at Γ, from force constants by perturbation theory in r²SCAN", "program": "The DFT code, with our own scripts for the modes and their symmetries", "known_error": "In our tests on 8 metals, half of 23 measured Raman lines were met within 2.1%, but three were 13 to 15% off."}, "notes": ["The k-points can move a metal's low modes far: in our tests a denser mesh raised one by half in one metal, and made a large imaginary one real in another.", "The remaining notes are on the crystal's structure and ground state.", "A real form can lie above another if it is made at high pressure or temperature. DFT can also misrank two forms, as r²SCAN puts rutile above anatase, and hcp Co above bcc."], "values": {"lines_allowed_by_symmetry": 0, "strongest_line_cm-1": null, "strongest_line_percent_of_area": null, "strongest_line_efficiency_1e-9_per_cm_per_sr": 0, "total_efficiency_1e-9_per_cm_per_sr": 0, "lines": [], "optical_modes_by_where_symmetry_allows_them": {"infrared": "T1u"}}, "structure": {"cell": {"a": 2.913}, "sites": [["Ru", "1a", 0, 0, 0], ["Si", "1b", 0.5, 0.5, 0.5]], "relaxed_in": "r²SCAN", "starting_structure": "a calculated one from the Materials Project"}, "ground_state": {"method": "r²SCAN", "program": "dft", "energy_above_hull_meV_per_atom": 10, "magnetic_order": "none"}, "notes_on_the_results": {"notes": ["There is no first-order Raman line. Weaker scattering by pairs of phonons isn't calculated.", "A separate calculation of its harmonic spectrum, by frozen waves, found no imaginary mode at its own wavevectors.", "The remaining notes are on the crystal's structure and ground state.", "The crystal lies 10 meV per atom above another structure of this formula, one from the Materials Project in space group P2_13."]}, "run_times": {"this_property": ["r²SCAN DFPT Γ-point phonons with their ground state (2 atoms, 8,788 k-points): 18 s on 16 vCPUs (AMD EPYC)."]}}